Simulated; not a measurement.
{"formula": "FeGe(OH)6", "space_group": "P-1", "property": "relaxed structure and ground state", "method": {"name": "PBE+D3", "program": "dft", "in_general": "The crystal is relaxed with density functional theory in a plane-wave PAW code, using PBE+D3, with spin. That is PBE, a GGA functional, with the D3(BJ) correction for dispersion forces. DFT starts from a learned potential's guess (PET-MAD or PET-OMat) where that lies near the starting structure, and from the starting structure too where the guess goes far. A few collinear magnetic orders are tried wherever a moment survives, and the relaxation keeps the starting symmetry unless such an order lowers it. All this is at 0 K, for perfectly ordered crystals, without zero-point energy, spin–orbit coupling or a Hubbard U.", "caveats": ["The real crystal is in P4₂/n, with its H disordered. This is an ordered model of it."]}, "caution": "Some of these results are doubtful; see the notes after them.", "structure": {"cell": {"a": 7.444, "b": 7.53, "c": 7.55, "alpha": 90.15, "beta": 90.29, "gamma": 90.24}, "sites": [["Fe", "1a", 0, 0, 0], ["Fe", "1e", 0.5, 0.5, 0], ["Fe", "1f", 0.5, 0, 0.5], ["Fe", "1g", 0, 0.5, 0.5], ["Ge", "1b", 0, 0, 0.5], ["Ge", "1c", 0, 0.5, 0], ["Ge", "1d", 0.5, 0, 0], ["Ge", "1h", 0.5, 0.5, 0.5], ["O", "2i", 0.0601, 0.4254, 0.7657], ["O", "2i", 0.0745, 0.0767, 0.7321], ["O", "2i", 0.0871, 0.736, 0.9386], ["O", "2i", 0.0889, 0.7652, 0.5541], ["O", "2i", 0.2344, 0.0682, 0.4172], ["O", "2i", 0.2373, 0.4322, 0.0778], ["O", "2i", 0.2632, 0.0824, 0.0633], ["O", "2i", 0.2651, 0.4207, 0.4272], ["O", "2i", 0.411, 0.5549, 0.7343], ["O", "2i", 0.4146, 0.9417, 0.7637], ["O", "2i", 0.4277, 0.7671, 0.0744], ["O", "2i", 0.4362, 0.7354, 0.4286], ["H", "2i", 0.0673, 0.2919, 0.758], ["H", "2i", 0.0975, 0.7393, 0.8079], ["H", "2i", 0.2011, 0.0349, 0.7419], ["H", "2i", 0.2141, 0.7613, 0.5088], ["H", "2i", 0.2395, 0.0609, 0.2849], ["H", "2i", 0.2412, 0.4372, 0.2109], ["H", "2i", 0.2594, 0.2162, 0.0595], ["H", "2i", 0.2605, 0.2881, 0.4352], ["H", "2i", 0.2862, 0.5084, 0.7366], ["H", "2i", 0.2992, 0.7571, 0.0357], ["H", "2i", 0.402, 0.8107, 0.76], ["H", "2i", 0.4322, 0.7392, 0.2966]], "relaxed_in": "PBE+D3", "starting_structure": "one from the Crystallography Open Database (Ross et al., American Mineralogist, 1988), to which we added H by geometry", "before_relaxation": {"space_group": "P1", "cell": {"a": 7.488, "b": 7.594, "c": 7.594, "alpha": 90, "beta": 90, "gamma": 90}, "sites": [["Fe", "1a", 0, 0, 0], ["Fe", "1a", 0, 0.5, 0.5], ["Fe", "1a", 0.5, 0, 0.5], ["Fe", "1a", 0.5, 0.5, 0], ["Ge", "1a", 0, 0, 0.5], ["Ge", "1a", 0, 0.5, 0], ["Ge", "1a", 0.5, 0, 0], ["Ge", "1a", 0.5, 0.5, 0.5], ["O", "1a", 0.065, 0.073, 0.268], ["O", "1a", 0.065, 0.427, 0.232], ["O", "1a", 0.083, 0.733, 0.057], ["O", "1a", 0.083, 0.767, 0.443], ["O", "1a", 0.233, 0.063, 0.579], ["O", "1a", 0.233, 0.437, 0.921], ["O", "1a", 0.267, 0.079, 0.937], ["O", "1a", 0.267, 0.421, 0.563], ["O", "1a", 0.417, 0.557, 0.267], ["O", "1a", 0.417, 0.943, 0.233], ["O", "1a", 0.435, 0.732, 0.573], ["O", "1a", 0.435, 0.768, 0.927], ["O", "1a", 0.565, 0.232, 0.073], ["O", "1a", 0.565, 0.268, 0.427], ["O", "1a", 0.583, 0.057, 0.767], ["O", "1a", 0.583, 0.443, 0.733], ["O", "1a", 0.733, 0.579, 0.437], ["O", "1a", 0.733, 0.921, 0.063], ["O", "1a", 0.767, 0.563, 0.079], ["O", "1a", 0.767, 0.937, 0.421], ["O", "1a", 0.917, 0.233, 0.557], ["O", "1a", 0.917, 0.267, 0.943], ["O", "1a", 0.935, 0.573, 0.768], ["O", "1a", 0.935, 0.927, 0.732], ["H", "1a", 0.0227, 0.1965, 0.2717], ["H", "1a", 0.098, 0.7688, 0.3135], ["H", "1a", 0.1963, 0.4359, 0.2196], ["H", "1a", 0.2124, 0.7271, 0.0308], ["H", "1a", 0.216, 0.0491, 0.7075], ["H", "1a", 0.2178, 0.462, 0.7939], ["H", "1a", 0.2824, 0.2997, 0.5176], ["H", "1a", 0.2879, 0.2068, 0.9522], ["H", "1a", 0.2896, 0.9767, 0.2244], ["H", "1a", 0.303, 0.7289, 0.5668], ["H", "1a", 0.4159, 0.6869, 0.2785], ["H", "1a", 0.4747, 0.7769, 0.803], ["H", "1a", 0.5237, 0.2194, 0.1962], ["H", "1a", 0.5886, 0.3134, 0.7201], ["H", "1a", 0.6963, 0.2832, 0.4233], ["H", "1a", 0.7091, 0.021, 0.7825], ["H", "1a", 0.7216, 0.7069, 0.4594], ["H", "1a", 0.726, 0.7974, 0.0222], ["H", "1a", 0.7762, 0.9521, 0.2918], ["H", "1a", 0.7836, 0.5463, 0.2072], ["H", "1a", 0.7914, 0.2798, 0.9815], ["H", "1a", 0.8034, 0.5682, 0.7798], ["H", "1a", 0.9015, 0.2142, 0.6851], ["H", "1a", 0.9726, 0.8023, 0.7243]]}}, "values": {"volume_Å3_per_atom": 7.56, "density_g_per_cm3": 3.62, "formation_energy_eV_per_atom": -1.183, "band_gap_eV": 0.22, "least_direct_gap_eV": 0.22, "magnetic_order": "ferromagnetic", "net_spin_moment_μB_per_formula_unit": 4.0, "largest_atomic_spin_moment_μB": 3.41}, "notes_on_the_results": {"notes": ["Relaxed FeGe(OH)₆: space group P-1, 56 atoms in the primitive cell, 7.56 Å³ per atom, 3.62 g/cm³", "The crystal began in space group P1 with 56 atoms in the primitive cell, and ended within 0.03 Å of this higher symmetry.", "Neighbours: Fe1, Fe2, Fe3 and Fe4 have 6 O at 2.11 to 2.18 Å [FeO₆ octahedron, angles 84 to 96°]. Ge1, Ge2, Ge3 and Ge4 have 6 O at 1.91 to 1.95 Å [GeO₆ octahedron]. O1, O2, O3, O4, O5, O6, O7, O8, O9, O10, O11 and O12 have 1 H at 0.99 to 1.01 Å, 1 Ge at 1.91 to 1.95 Å and 1 Fe at 2.11 to 2.18 Å (Ge–O–Fe 133 to 138°). H1, H3, H5, H6, H7, H8, H10 and H12 have 1 O at 1.00 to 1.01 Å, and face 1 O at 1.63 to 1.75 Å (O–H···O 171 to 176°). H2, H4, H9 and H11 have 1 O at 0.99 Å, and face 1 O at 1.77 to 1.94 Å (O–H···O 171 to 175°). The shortest Fe–Ge distance is 3.72 Å.", "DFT ends in this structure both from the starting structure and from a learned potential's guess.", "Formation energy: −1.183 eV per atom, from ferromagnetic bcc Fe (space group Im-3m), Ge (space group Fd-3m), O₂ molecules and H₂ molecules.", "D3's coefficients for Fe aren't steady in this crystal. As its lengths go from 85% to 102%, their change moves D3's energy by 21 meV per atom, by the program s-dftd3. In our tests of HSE06+D3, crystals in which it moved by over 8 meV per atom typically came out 2% larger in volume than in r²SCAN+rVV10, and others 3% smaller. So this cell and its energy may be false.", "Magnetism: ferromagnetic, with a net moment of 4.00 μB per formula unit (μ₀M = 0.441 T). The moments within atomic spheres, whose radii are about 0.4 of each atom's shortest bond and so grow with it, are Fe4 3.41, Fe1 3.35, Fe2 3.38, Fe3 3.39 μB.", "This is the lowest state found from 36 collinear starts. On the structure relaxed from parallel spins, rougher runs with fewer k-points give the states these energies in meV per Fe, by the share of pairs that are opposed: parallel, 0; half of Fe3–Fe4 at 5.28 Å, half of Fe1–Fe2 at 5.28 Å and none of Fe2–Fe4 at 5.29 Å, +1.5; none of Fe3–Fe4 at 5.28 Å, none of Fe1–Fe2 at 5.28 Å and half of Fe2–Fe4 at 5.29 Å, +1.6; all of Fe3–Fe4 at 5.28 Å, all of Fe1–Fe2 at 5.28 Å and none of Fe2–Fe4 at 5.29 Å, +2.5. With each relaxed and with the full k-points, the best other state (none of Fe3–Fe4 at 5.28 Å, all of Fe1–Fe2 at 5.28 Å and none of Fe2–Fe4 at 5.29 Å) lies 1.4 meV per Fe higher. The list leaves out further states, from +1.6 up.", "Band gap (PBE+D3): 0.22 eV, direct, at Γ. Both edges belong to the minority spin."], "on_the_method": {"caveats": ["D3's coefficients for Fe aren't steady in this crystal. As its lengths go from 85% to 102%, their change moves D3's energy by 21 meV per atom, by the program s-dftd3. In our tests of HSE06+D3, crystals in which it moved by over 8 meV per atom typically came out 2% larger in volume than in r²SCAN+rVV10, and others 3% smaller. So this cell and its energy may be false.", "D3's coefficients change steeply with this crystal's size, which may have given it a false cell, energy, modulus or magnetic order."]}}, "run_times": {"this_calculation": ["The learned potential PET-OMat, first guess at the structure, which DFT may not use (56 atoms): 25 s on 4 vCPUs (AMD EPYC).", "PBE+D3 single point, 44 runs: from 18 s (56 atoms, 36 k-points, light settings) to 7.3 min (112 atoms, 48 k-points, spin-polarised) on 16 vCPUs, summing to 44 min.", "PBE+D3 relaxation, 7 runs: from 42 s (56 atoms, 48 k-points, 8 steps) to 4.5 min (56 atoms, 48 k-points, spin-polarised, 7 steps) on 16 vCPUs, summing to 15 min.", "PBE+D3 single point with band energies, 2 runs (56 atoms, 96 k-points, spin-polarised): 98 s (bands at 7 k-points) and 2.6 min (bands at 174 k-points) on 16 vCPUs (AMD EPYC).", "s-dftd3, D3 dispersion energies at several volumes (56 atoms): 1 s on 4 vCPUs (Intel Xeon).", "Together these used 17 vCPU-hours."]}}